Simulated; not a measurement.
{"formula": "MgTi2O4", "space_group": "I4_1/a", "property": "orbital make-up of the electronic states", "method": {"name": "r²SCAN+U (U = 1.4 eV on Ti), with Löwdin's projections of the states", "program": "our DFT code", "known_error": "In our tests on eleven compounds of Cr to Ni, VASP's U, which acts on other orbitals than our DFT code's, gave the d states 1 to 9 points more of the valence edge, in one made the lowest empty state another band's, and moved the d states' centre up by up to 0.4 eV and the anion's p down by up to 0.6 in the five where those were compared, while another choice of orbitals often changes a share by 10 to 60% of itself."}, "notes": ["Our DFT code projects the states on free atoms' orbitals, made orthogonal by Löwdin's method, and our own script averages over energy, so counts and shares are approximate.", "A shell's centre is the mean energy of the middle 80% of its filled states, over all its element's atoms, and its marks are the means around their 10% and 90% points. Its count includes its share of the bonds, so a formally empty shell has one too.", "What a shell has below the lowest energy that is counted, as in the 2s bands of N, O and F, is left out, so its count can be short.", "Energies are from the valence-band top, and states are counted down to −12 eV. A shell may have gaps between its marks, so its centre is a mean and needn't be a level. Weight in a distant band can pull a mark far out, and the centre too.", "The U lowers the filled states of the shell that it acts on and raises the empty ones, so these figures depend on its size.", "The shares of the highest filled and the lowest empty state are means over any states that are degenerate with them. Those within 0.3 eV can differ, since a flatter band nearby can outweigh that state.", "The rest of the states lies in shells that aren't named, such as most elements' outer s, or in no orbital, as between the atoms. Most metals' empty p shells aren't projected on, so their neighbours' counts and shares take in part of that weight.", "The remaining notes are on the crystal's structure and ground state.", "r²SCAN+U can choose the wrong magnetic order, or give one to a crystal that really has none.", "A U can give moments to a compound with one d electron that really has none, as it does the metal SrVO₃, and VO₂, whose ions really pair.", "With a U, an order of the d orbitals can distort a crystal far more than it really does."], "caution": "The crystal's structure or ground state is in some doubt; see the notes after the results.", "structure": {"origin_choice": 2, "cell": {"a": 6.038, "c": 8.625}, "sites": [["Mg", "4a", 0, 0.25, 0.125], ["Ti", "8d", 0, 0, 0.5], ["O", "16f", 0.0116, 0.0211, 0.7442]], "relaxed_in": "r²SCAN+U (U = 1.4 eV on Ti)", "starting_structure": "a calculated one from the Materials Project"}, "values": {"filled_shells": {"Ti 3d": {"electrons_per_atom": 2.1, "centre_eV": -3.41, "lower_mark_eV": -6.5, "upper_mark_eV": -0.1}, "O 2p": {"electrons_per_atom": 5.1, "centre_eV": -5.02, "lower_mark_eV": -6.5, "upper_mark_eV": -3.7}}, "shares_within_0.3_eV_of_the_valence_band_top_percent": {"Ti 3d": 83, "O 2p": 15, "the rest": 2}, "shares_within_0.3_eV_of_the_conduction_band_bottom_percent": {"Ti 3d": 88, "O 2p": 8, "the rest": 3}, "shares_of_the_highest_filled_state_percent": {"Ti 3d": 83, "O 2p": 15, "the rest": 2}, "shares_of_the_lowest_empty_state_percent": {"Ti 3d": 89, "O 2p": 7, "the rest": 4}}, "ground_state": {"method": "r²SCAN+U", "program": "our DFT code", "energy_above_hull_meV_per_atom": 0, "magnetic_order": "antiferromagnetic"}, "notes_on_the_results": {"notes": ["The remaining notes are on the crystal's structure and ground state.", "The crystal's relaxation began in space group Fd-3m with 14 atoms in the primitive cell, and didn't keep that symmetry.", "The electrons with a U may settle in several states, and this is the lowest that a search found in this cell."]}, "run_times": {"this_property": ["Our DFT code, r²SCAN+U single point with density of states (28 atoms, 100 k-points, 567-point k-mesh for the density of states, spin-polarised): 2.9 min on 16 vCPUs (Intel Xeon)."]}}